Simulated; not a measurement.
{"formula": "Mg2Ni3Sn3", "space_group": "P6_3/mcm", "property": "relaxed structure and formation energy", "method": {"name": "r²SCAN", "program": "dft", "known_error": "On alloys and other crystals with few anions or none in our tests, it missed measured formation enthalpies by 0.05 eV per atom and volumes by 1.5% on average. Its competing phases and elements may have used any of our builds. Put on one zero, their energies agreed within 0.13 meV per atom in nine of ten, but about one magnetic run in fifty ended in another state."}, "notes": ["A learned potential took the relaxation's first steps, and DFT finished it. No distortion of lower symmetry was looked for, except any that an order of spins or orbitals brings, so the crystal may be unstable against one.", "The values with spin–orbit coupling rest on a further run, with no atom moved. All the others leave it out.", "The hull is built from a list of measured and predicted phases of these elements, in the same method. Most of those were relaxed by a learned potential and then loosely by DFT, which in a few left the potential's cell as it was.", "In our tests the cohesive energies of 22 transition metals missed by 0.4 eV per atom on average, and a compound carries its elements' errors in proportion.", "The states at the Fermi level are averaged over about 0.1 eV.", "The formation energy is relative to hcp Mg, ferromagnetic fcc Ni and grey Sn.", "Our list of phases has no other structure of this formula, so none was compared.", "r²SCAN puts grey tin, the reference for Sn, about 0.1 eV per atom too far below white tin, the metal (against the real difference in Mehl et al., arXiv:2010.07168). So a metal's formation energy can be about 0.1 eV too high for each Sn atom, as our fit to measured intermetallics also finds, with a wide scatter. That changes its energy above the hull only where elemental Sn is a competing phase."], "structure": {"cell": {"a": 7.568, "c": 5.601}, "sites": [["Mg", "4d", "1/3", "2/3", 0], ["Ni", "6g", 0.3707, 0, 0.25], ["Sn", "6g", 0.7148, 0, 0.25]], "relaxed_in": "r²SCAN", "before_relaxation": {"source": "a calculated one from the Alexandria database", "space_group": "P6_3/mcm", "cell": {"a": 7.629, "c": 5.675}, "sites": [["Mg", "4d", "1/3", "2/3", 0], ["Ni", "6g", 0.3737, 0, 0.25], ["Sn", "6g", 0.7184, 0, 0.25]]}}, "values": {"formation_energy_eV_per_atom": -0.139, "energy_above_hull_meV_per_atom": 119, "cohesive_energy_eV_per_atom": 3.53, "band_gap_eV": 0.0, "states_at_fermi_level_per_eV_per_atom": 0.4, "unenhanced_sommerfeld_coefficient_mJ_per_K2_per_mol_of_atoms": 0.95, "density_g_per_cm3": 6.94, "volume_Å3_per_atom": 17.36, "magnetic_order": "none", "formation_energy_with_spin_orbit_eV_per_atom": -0.137, "band_gap_with_spin_orbit_eV": 0.0, "states_at_fermi_level_with_spin_orbit_per_eV_per_atom": 0.41, "dimensions_of_bonding": 3, "is_polar": false, "nearest_neighbours_Å": {"Ni–Sn": 2.54, "Mg–Ni": 2.77}, "neighbours": {"Mg": "6 Ni at 2.77 Å, 2 Mg at 2.80 Å and 6 Sn at 3.06 Å", "Ni": "5 Sn (2 at 2.54, 1 at 2.60 and 2 at 2.87 Å) and 4 Mg at 2.77 Å", "Sn": "5 Ni (2 at 2.54, 1 at 2.60 and 2 at 2.87 Å) and 4 Mg at 3.06 Å"}, "shortest_distances_of_other_pairs_Å": {"Ni–Ni": 3.42, "Sn–Sn": 3.54}, "lowest_mixture_of_other_formulas": [{"formula": "MgNiSn", "space_group": "Pnma", "share_of_atoms": 0.75, "formation_energy_eV_per_atom": -0.274, "structure_is_from": "Alexandria"}, {"formula": "NiSn", "space_group": "P6_3/mmc", "share_of_atoms": 0.25, "formation_energy_eV_per_atom": -0.21}], "energy_above_that_mixture_meV_per_atom": 119}, "notes_on_the_results": {"notes": ["No lower state came from starting with parallel or opposed spins."]}, "run_times": {"relaxation_and_ground_state": ["The learned potential PET-OMat, first guess at the structure, which DFT may not use (16 atoms): 8 s on 4 vCPUs (Intel Xeon).", "r²SCAN single point, 9 runs (16 atoms): from 13 s (200 k-points, light settings) to 76 s (175 k-points, spin-polarised, light settings) on 4 vCPUs (Intel Xeon), summing to 5.3 min.", "r²SCAN single point, 4 runs (spin-polarised, light settings): from 16 s (16 atoms, 175 k-points) to 42 s (32 atoms, 126 k-points) on 16 vCPUs (Intel Xeon), summing to 1.9 min.", "r²SCAN relaxation, 2 runs (16 atoms): 7 s (175 k-points, 5 steps) and 18 s (441 k-points, 4 steps) on 16 vCPUs (Intel Xeon).", "r²SCAN single point with band energies (16 atoms, 189 k-points, bands at 96 k-points): 17 s on 16 vCPUs (Intel Xeon).", "r²SCAN single point with density of states (16 atoms, 80 k-points, 640-point k-mesh for the density of states): 14 s on 16 vCPUs (Intel Xeon).", "r²SCAN+SOC single point with density of states (16 atoms, 80 k-points, 640-point k-mesh for the density of states): 37 s on 16 vCPUs (Intel Xeon).", "Together these used 78 vCPU-minutes."]}}